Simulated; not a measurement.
{"formula": "Na3PS4", "space_group": "P-42_1c", "property": "the electronic and static permittivities, Born charges and optical vibrations at Γ", "method": {"name": "the dielectric response, starting from the crystal as relaxed in PBE+D3", "program": "our DFT code", "run_in": "PBE+D3", "as_run": ["Our DFT code calculated the response to a field and the vibrations at Γ by perturbation theory in PBE+D3, for the relaxed crystal."], "by_quantity": ["birefringence: PBE+D3, of the electrons alone, at long wavelengths; in size", "refractive index: PBE+D3, of the electrons alone, at long wavelengths"], "in_general": "Perturbation theory gives the electronic permittivity and, except in most magnets, the Born charges. Where it can't take the ground state's functional, another stands in. Harmonic vibrations give the ions' part. Against measurements, r²SCAN's electronic permittivity was typically 5% off (HSE06's 2%), at worst 31% high or 66% low, and the top frequency 3%. Across 120 crystals, r²SCAN's static permittivity was typically 4% off below 20, and 21% above. Our DFT code gives the electrons' response and force constants. A repeat uses VASP. Our own scripts take slopes where runs give only forces or Berry phases, impose symmetry and sum rules, find the modes, and apply Gonze and Lee's formulas."}, "notes": ["Our DFT code calculated the response to a field and the vibrations at Γ by perturbation theory in PBE+D3, for the relaxed crystal."], "structure": {"cell": {"a": 6.832, "c": 6.956}, "sites": [["Na", "2a", 0, 0, 0], ["Na", "4d", 0, 0.5, 0.069], ["P", "2b", 0, 0, 0.5], ["S", "8e", 0.1565, 0.1924, 0.33]], "relaxed_in": "PBE+D3", "starting_structure": "a measured one from the Crystallography Open Database"}, "values": {"electronic_permittivity": 4.34, "static_permittivity": 9.2, "refractive_index": 2.083, "birefringence": 0.01, "lowest_optical_vibration_at_Γ_in_cm⁻¹": 32, "highest_vibration_at_Γ_without_the_longitudinal_shift_in_cm⁻¹": 549, "highest_vibration_at_Γ_with_the_longitudinal_shift_in_cm⁻¹": 550}, "notes_on_the_results": {"notes": ["Electronic permittivity ε∞, with the ions held: 4.35 in the plane of a and b and 4.31 along c, with a mean of 4.34. Well below the gap and above the vibrations, the mean gives a refractive index of 2.083, and the birefringence is 0.010, with the lower index for a field along c.", "Born charges in e, as means over directions: Na1 +1.23 (principal values +1.12, +1.12 and +1.45), Na2 +1.17 (principal values +1.06, +1.07 and +1.39), P +2.75, S −1.58 (principal values −2.21, −1.29 and −1.25).", "Static permittivity, with the ions free and the cell held: 9.46 in the plane of a and b and 8.73 along c, with a mean of 9.22. Of the 4.88 that the ions add to the mean, 1.12 comes from the vibration at 87 cm⁻¹ (kinetic energy 62% Na and 31% S), 0.91 from that at 104 cm⁻¹ (45% S and 45% Na) and 0.80 from that at 103 cm⁻¹ (83% Na and 13% S). The polar vibrations' mean frequency, weighted by what each adds and taken over inverse squares, is 118 cm⁻¹. That leaves out those under 87 cm⁻¹, which together add only 0.07.", "Optical vibrations at Γ, without the longitudinal shift, run from 32 to 549 cm⁻¹, and number 45. The lowest one's kinetic energy is 67% Na and 32% S, and the highest one's 65% P and 33% S. With the field that a long polar wave brings, the highest frequency in any direction is 550 cm⁻¹."]}, "run_times": {"this_calculation": ["Our DFT code, PBE+D3 DFPT Γ-point phonons, permittivity and Born charges with their ground state (16 atoms, 48 k-points, 4×4×4 k-mesh for the field's response in a reduced basis, 240-point k-mesh for the sum of the electric susceptibility): 2.8 min on 16 vCPUs (Intel Xeon)."]}}